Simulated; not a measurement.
{"material": "amorphous Si₇₀La₃₀ oxide", "family": "silicate glasses and oxynitrides", "design": {"base": "Si", "second": "La", "second_percent": 30, "third": null, "third_percent": 0, "fourth": null, "fourth_percent": 0, "nitrogen": 0}, "nominal_atomic_percent": {"La": 10.53, "O": 64.91, "Si": 24.56}, "method": "One cell of this glass, which learned potentials quenched from the melt and DFT then relaxed. One cell's values scatter about the glass's. Springs kept the hot anions from pairing. So fast a quench leaves more disorder than a real glass has, and the composition may really crystallise or unmix. VASP then calculated the cells in r²SCAN+rVV10 at one k-point, without spin. A cell counts as relaxed if no force is over 0.15 eV/Å. A learned potential proposes how the ions follow a strain or a field, and directions in which it slides are pinned. That can leave one cell's modulus a fifth too high. The moduli are Voigt's averages, an upper bound. Neighbours are counted within 1.32 times the cation's usual distance to its three nearest anions, and their means are over the cations. The mean bond length averages each kind of bond's median. The formation energy is from the elements' crystals and molecules, whose runs had their own cutoff and k-meshes, with no correction. The electrons' responses are plain r²SCAN's. The spectrum is of independent electrons on a finer mesh, with the empty bands raised by HSE06's shift. Tauc's line is fitted where α is 30,000 to 200,000 per cm, and no gap is given where it ends well below the cells' lowest transitions. The index is at 633 nm, from ε∞ in a finite field, with that spectrum's dispersion.", "check_against_measurements": {"summary": "Against measurements on dense films and bulk glasses of oxides and oxynitrides, this method's mean error, and its root-mean-square error in a change, were: density 1% low and 5% (45 cases); Young's modulus 18% low and 21% (29 cases); index 1% high and 3% (34 cases); dielectric constant κ 3% low and 37% (76 cases); Tauc gap 13% low and 23% (31 cases, and 1 with no value). Over amorphous materials of all sorts, they were 1% high and 2% for 50 bond lengths, and 1% high and 13% for 53 coordination numbers. No formation energy or thermal conductivity was compared.", "properties": {"density": {"bar": "met", "least_change_taken_as_resolved": "12%"}, "Young's modulus": {"bar": "missed, with an error in a change of 21% (23% among films), against a bar of 11% and 64% for predicting no change", "least_change_taken_as_resolved": "26%"}, "refractive index": {"bar": "missed, with an error in a change of 4.1% among films, against a bar of 3.5% and 19% for predicting no change", "least_change_taken_as_resolved": "7%"}, "dielectric constant κ": {"bar": "missed, with an error in a change of 37% (45% among films), against a bar of 15% and 90% for predicting no change", "least_change_taken_as_resolved": "57%"}, "Tauc gap": {"bar": "missed, with an error in a change of 23%, against a bar of 9% and 39% for predicting no change", "least_change_taken_as_resolved": "26%"}, "mean bond length": {"bar": "missed, with an error in a change of 2.7% among films, against a bar of 2% and 22% for predicting no change", "least_change_taken_as_resolved": "4%"}, "mean coordination number": {"bar": "missed, with an error in a change of 13% (15% among films), against a bar of 10% and 69% for predicting no change", "least_change_taken_as_resolved": "17%"}}}, "known_limit": "In the comparison with measurements, five of nine films with much La or Zr had a calculated κ of 1.6 to 1.8 times the measured one, though two of LaLuO₃ had a third too little. So a rise in κ that comes from adding either may not be real.", "atoms_in_the_cell": {"La": 10, "O": 63, "Si": 24}, "density_g_per_cm3": 3.627, "youngs_modulus_gpa": 77.685, "mean_coordination": 4.824, "mean_bond_length_angstrom": 1.99, "formation_energy_ev_per_atom": -3.224, "static_dielectric_constant": 8.049, "refractive_index": 1.662, "tauc_gap_ev": 6.551, "bulk_modulus_gpa": 68.353, "shear_modulus_gpa": 29.638, "electronic_dielectric_constant": 2.721, "hse06_gap_between_levels_at_gamma_ev": 5.902, "failures": [], "structure_from_the_learned_potential": {"cubic_cell_side_angstrom": 11.216, "positions_angstrom": {"La": [[1.417, 7.04, 7.621], [7.154, 9.332, 3.495], [1.049, 2.746, 2.484], [5.538, 4.142, 10.669], [3.502, 9.884, 9.172], [6.741, 8.128, 10.802], [10.295, 4.967, 10.927], [5.126, 5.762, 3.059], [7.079, 0.667, 0.622], [2.706, 6.684, 0.248]], "O": [[4.135, 10.969, 11.098], [6.696, 1.907, 9.964], [7.012, 5.337, 5.192], [8.63, 5.831, 8.493], [10.174, 3.919, 1.964], [2.152, 9.398, 7.213], [1.668, 3.313, 4.616], [1.103, 5.435, 9.557], [3.57, 9.76, 2.332], [3.202, 3.553, 2.222], [2.22, 5.716, 5.535], [7.638, 4.784, 2.137], [9.167, 10.509, 7.751], [4.711, 5.701, 0.922], [1.194, 0.17, 9.672], [9.102, 9.741, 4.576], [7.778, 10.332, 10.129], [5.797, 6.293, 9.589], [7.949, 1.511, 7.628], [6.891, 3.81, 8.31], [2.973, 3.549, 7.009], [1.142, 3.744, 0.289], [3.375, 4.255, 10.06], [11.041, 8.831, 2.489], [8.398, 6.371, 0.196], [9.616, 0.862, 5.64], [8.697, 3.532, 4.134], [0.173, 10.794, 0.814], [7.861, 7.418, 6.5], [9.36, 3.543, 9.351], [8.839, 10.211, 1.711], [2.973, 6.668, 3.066], [5.917, 7.568, 4.642], [3.404, 7.201, 8.796], [8.854, 3.997, 6.652], [8.494, 8.269, 8.894], [10.74, 0.156, 3.261], [5.487, 8.695, 8.66], [5.421, 10.834, 3.923], [0.422, 6.493, 3.689], [1.266, 2.811, 9.104], [5.129, 2.236, 0.893], [10.451, 7.355, 7.333], [0.335, 6.66, 1.047], [4.28, 4.2, 4.952], [4.201, 1.722, 5.645], [5.062, 1.918, 8.009], [10.373, 9.702, 9.906], [1.828, 8.127, 5.11], [0.359, 10.328, 5.528], [5.459, 2.638, 3.352], [2.504, 1.063, 7.7], [6.596, 2.888, 5.659], [10.823, 1.299, 7.858], [3.411, 1.069, 2.815], [2.871, 10.527, 4.776], [6.027, 9.829, 1.305], [6.846, 7.29, 2.062], [9.346, 6.822, 2.648], [4.249, 8.42, 0.102], [1.619, 8.968, 10.453], [8.207, 2.182, 1.851], [5.355, 6.537, 6.993]], "Si": [[4.271, 2.361, 2.22], [10.4, 10.276, 2.039], [8.698, 3.522, 2.506], [6.672, 2.167, 8.41], [1.825, 9.676, 5.657], [1.064, 1.337, 8.551], [3.674, 2.069, 7.155], [0.542, 10.154, 10.573], [5.01, 7.147, 8.478], [9.382, 0.807, 7.236], [7.832, 3.938, 5.409], [5.175, 2.794, 4.913], [8.496, 4.243, 8.23], [8.091, 6.328, 1.769], [10.23, 10.831, 4.76], [6.518, 6.767, 5.88], [2.698, 4.133, 5.483], [8.941, 9.811, 9.185], [1.907, 6.769, 4.238], [3.88, 10.846, 3.536], [8.92, 7.229, 7.713], [10.912, 7.215, 2.412], [1.806, 4.01, 10.042], [4.428, 9.805, 0.945]]}}, "structure_relaxed_by_dft": {"cubic_cell_side_angstrom": 11.202, "positions_angstrom": {"La": [[1.412, 7.033, 7.588], [7.107, 9.337, 3.53], [1.069, 2.803, 2.473], [5.535, 4.128, 10.642], [3.491, 9.865, 9.156], [6.714, 8.107, 10.807], [10.282, 4.99, 10.892], [5.133, 5.733, 3.052], [7.067, 0.656, 0.616], [2.72, 6.652, 0.214]], "O": [[4.117, 10.98, 11.08], [6.715, 1.937, 9.96], [7.001, 5.307, 5.184], [8.685, 5.808, 8.495], [10.151, 3.916, 1.935], [2.141, 9.39, 7.204], [1.662, 3.323, 4.618], [1.07, 5.424, 9.484], [3.524, 9.789, 2.322], [3.23, 3.609, 2.24], [2.246, 5.722, 5.53], [7.608, 4.774, 2.139], [9.14, 10.488, 7.732], [4.754, 5.709, 0.904], [1.191, 0.156, 9.671], [9.062, 9.724, 4.591], [7.747, 10.313, 10.111], [5.808, 6.279, 9.57], [7.947, 1.512, 7.624], [6.909, 3.82, 8.291], [2.96, 3.54, 7.009], [1.151, 3.786, 0.27], [3.366, 4.305, 10.033], [11.024, 8.803, 2.514], [8.376, 6.359, 0.19], [9.594, 0.876, 5.627], [8.698, 3.516, 4.122], [0.165, 10.745, 0.816], [7.841, 7.378, 6.506], [9.371, 3.512, 9.347], [8.808, 10.171, 1.713], [3.002, 6.675, 3.062], [5.901, 7.55, 4.644], [3.394, 7.172, 8.797], [8.877, 3.986, 6.639], [8.47, 8.242, 8.891], [10.704, 0.141, 3.256], [5.469, 8.676, 8.641], [5.381, 10.859, 3.92], [0.45, 6.461, 3.683], [1.29, 2.782, 9.1], [5.127, 2.245, 0.898], [10.441, 7.379, 7.304], [0.353, 6.65, 1.037], [4.289, 4.189, 4.968], [4.209, 1.707, 5.652], [5.059, 1.946, 8.019], [10.347, 9.681, 9.889], [1.829, 8.133, 5.09], [0.332, 10.32, 5.538], [5.466, 2.653, 3.358], [2.506, 1.042, 7.689], [6.612, 2.859, 5.668], [10.817, 1.283, 7.849], [3.386, 1.115, 2.817], [2.832, 10.553, 4.772], [5.996, 9.826, 1.322], [6.854, 7.299, 2.082], [9.359, 6.763, 2.643], [4.236, 8.421, 0.1], [1.614, 8.93, 10.421], [8.175, 2.173, 1.845], [5.332, 6.495, 6.983]], "Si": [[4.273, 2.39, 2.228], [10.376, 10.239, 2.043], [8.681, 3.514, 2.495], [6.675, 2.176, 8.398], [1.801, 9.677, 5.649], [1.07, 1.313, 8.542], [3.671, 2.063, 7.157], [0.535, 10.118, 10.556], [5.0, 7.124, 8.462], [9.373, 0.801, 7.225], [7.842, 3.918, 5.403], [5.187, 2.78, 4.926], [8.521, 4.225, 8.22], [8.083, 6.317, 1.774], [10.196, 10.818, 4.758], [6.5, 6.732, 5.876], [2.705, 4.132, 5.486], [8.915, 9.787, 9.166], [1.931, 6.77, 4.234], [3.836, 10.87, 3.532], [8.917, 7.214, 7.708], [10.916, 7.187, 2.415], [1.8, 4.018, 9.996], [4.398, 9.812, 0.944]]}}, "run_times": ["melt and quench on the learned potential PET-MAD-S 1.6 (with VASP's single points, to correct its pressure), 6 runs (97 to 102 atoms): 3,868 to 13,700 s each on 4 vCPUs (AMD EPYC, Intel Xeon).", "r²SCAN+rVV10 relaxation in VASP, 6 runs (97 to 102 atoms): 293 to 856 s each on 16 vCPUs (AMD EPYC, Intel Xeon).", "r²SCAN response to a field in VASP, 4 runs (97 atoms): 994 to 2,770 s each on 16 vCPUs (AMD EPYC, Intel Xeon).", "r²SCAN+rVV10 force constants in VASP, 4 runs (97 atoms): 568 to 845 s each on 16 vCPUs (AMD EPYC, Intel Xeon).", "r²SCAN+rVV10 elastic constants in VASP, 6 runs (97 to 102 atoms): 1,039 to 2,807 s each on 16 vCPUs (AMD EPYC, Intel Xeon).", "HSE06 levels in VASP, 4 runs (97 atoms): 199 to 332 s each on 16 vCPUs (AMD EPYC, Intel Xeon).", "r²SCAN optical spectrum in VASP, 4 runs (97 atoms): 733 to 928 s each on 16 vCPUs (AMD EPYC, Intel Xeon).", "r²SCAN response to a field in VASP (again, by damped steps, as the Born charges had missed their sum rule) (97 atoms): 2,019 s on 16 vCPUs (Intel Xeon)."]}